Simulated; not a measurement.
{"defect": "a vacancy of O", "place": "0.6 Å into the Si from interface 2, Si(001) under Si₄O₅N₂", "stack": "Si₄O₅N₂ on Si(001)", "series": ["the O vacancy in a stack of Si₄O₅N₂ on Si(001), by its depth at interface 2, Si(001) under Si₄O₅N₂"], "model": "The clean cell has 236 atoms and is 11.5 × 11.5 Å in the plane. It repeats 18 Å of Si and 11 Å of amorphous Si₄O₅N₂, with no vacuum. In the plane the Si has r²SCAN's lattice constant (a = 5.444 Å). The film is one small, fully bonded network of about 2.4 g/cm³, which stands in for the glass. The channel's atoms with one, two and three bonds to O or N number 4, 4 and 1 at interface 1, and 4, 5 and 3 at interface 2. The cell is one of 48 networks that were annealed by switching bonds under a model of springs, with six H atoms on chosen sorts of site. The learned potential PET-MAD relaxed the lowest, and r²SCAN chose among eight for a low energy, a clean gap, a small field in the channel and a usual density. The cell was aged until 47 anneals and pushes with PET-MAD proposed nothing that r²SCAN put 0.01 eV lower. r²SCAN then relaxed its atoms and its period. A real interface has many local structures, and this is only one.", "method": "Plane-wave PAW DFT in our DFT code, with waves that fade out about a cutoff of 510 eV and end at 561, the one k-point (¼, ¼, ¼) and 0.01 eV of Gaussian smearing. The meta-GGA r²SCAN and the screened hybrid HSE06 each relaxed all the atoms, at a fixed lattice. The learned potential PET-MAD, which knows no charge, relaxed 46 starts near this site and proposed 14 forms. Rough neutral single points, and then the relaxed states' orbitals, suggested which charges could be stable with the Fermi level between about -1.6 and 2.7 eV on HSE06's scale below. No charge past ±4 was tried, nor past ±2 in a cell that differs from the clean one only by an O atom or an added H. r²SCAN relaxed the likeliest forms, and some that were built by rule, with the charge +2, +1 or 0. In each charge that it held, it also relaxed any new form among the lowest two that another learned potential found from those forms and 32 or more distortions. That search had two rounds, whose starts and forms are counted together, repeats included. The second had more and other distortions, and handed up to twice as many forms to r²SCAN. HSE06 relaxed the lowest of them and further starts, with the charge 0. Each charge's lowest state was then solved again, in every functional, with a free spin and a search for lower electronic states. A charge counts only if it stays at the defect. Its periodic images are removed by this study's own solution of Komsa and Pasquarello's model, with a Gaussian charge and a fitted dipole between layers of calculated permittivity, lined up at the far atoms. As a check, HSE06 relaxed each state again in a cell of twice the area, without that search. A layer's band edges are calculated apart, in the same functional on a k-mesh, and lined up by the potential at its inner atoms. They are the bulk material's, and lack a thin layer's confinement, though a monolayer's are those of the lone sheet. A crystal's have r²SCAN's shift from spin–orbit coupling, which nothing else has, and a glass's lie in the tails of its bands. No energy has vibrations or temperature.", "known_errors": "Against 10 measured levels of dangling bonds at Si and SiC under SiO₂, HSE06 was 0.58 eV off on average (28% of the gap). That failed our check, as it did no better between like cases than predicting no change. On Si its +1/0 levels were on average 0.31 eV too low (28%), and its 0/−1 levels 0.13 eV too high (12%). On SiC those of a C adatom over a second-layer C, which may not be the measured centre, were 2.01 eV too high (62%). Against 46 measured levels of main-group defects in bulk crystals, placed in the middle of such stacks' channels, HSE06 gave a value for 43, and was 0.13 eV off on average (7% of the gap). That missed our marks, but beat predicting no change between like cases. Against 24 measured levels of transition metals placed likewise, HSE06 was 0.18 eV off on average (13% of the gap). That passed our check. Against 9 measured levels in insulators, which are less surely assigned, HSE06 gave a value for 7, and was 0.54 eV off on average (8% of the insulator's calculated gap), mostly too low. That missed our marks, but beat predicting no change between like cases. Against 36 measured valence offsets at insulators, HSE06 was 0.73 eV off on average (36% of their size), mostly too low. That missed our marks, but beat predicting no change between like cases. HSE06's isotropic hyperfine couplings were a median of 22% from 9 measured ones. That missed our marks, but beat predicting no change between like cases. A 4×4 k-mesh moved r²SCAN's formation energies of seven defects by up to 0.03 eV (about 1%) in a stack on Si that is 12 Å wide, and a Si vacancy's by 0.18 eV (about 5%) in one of 11 Å. The search for forms had one round unless the method says two, and it can miss a lower one, above all in a glass. After one round, a harder search put some charge over 0.1 eV lower in r²SCAN in 18 of 70 random defects, by 0.55 eV on average (19% of those formation energies) and up to 1.3. After two, a third round did so in 8 of 50 others, by 0.47 eV on average (23% of those formation energies) and up to 1.0. A state with fewer than two unpaired electrons had our DFT code's light search for lower electronic states, and its standard one lowered none of 180 such states. In 139 defects, VASP's r²SCAN levels on the same structures differed by 0.02 eV on average (0.8% of the first layer's HSE06 gap).", "notes": ["In r²SCAN charge 0 lies 0.84 eV lower, by its relaxation alone, once the defect has moved to a site nearby, which isn't counted here.", "Other charges were tried only in r²SCAN, which gave none that HSE06 took up. This cell can't show a shallow level."], "conventions": "Edges, levels and orbitals count from each functional's own valence edge of Si, where that layer comes nearest to the defect. A formation energy has the Fermi level there, and exchanges atoms with O₂ molecules. Atoms keep their numbers in the clean stack. The near atoms' places count from the defect's centre, with z across the layers. Each is at its periodic image nearest that, so a bond may cross the cell's edge. An IAO charge is an atom's charge in our DFT code's intrinsic atomic orbitals.", "the_site_in_the_clean_stack_in_HSE06": {"atoms": [{"atom": "O121", "bonds_angstrom": ["Si 1.616", "Si 1.672"], "bond_angles_degrees": [118.4], "iao_charge": -0.89}], "distances_between_its_neighbours_angstrom": [2.83]}, "band_edges_eV": {"HSE06": {"Si": {"valence": 0.0, "conduction": 1.13}, "amorphous Si₄O₅N₂": {"valence": -2.21, "conduction": 3.79}}, "HISS": {"Si": {"valence": 0.0, "conduction": 1.41}, "amorphous Si₄O₅N₂": {"valence": -2.55, "conduction": 4.32}}, "TASK": {"Si": {"valence": 0.0, "conduction": 1.0}, "amorphous Si₄O₅N₂": {"valence": -2.14, "conduction": 4.49}}, "r²SCAN": {"Si": {"valence": 0.0, "conduction": 0.76}, "amorphous Si₄O₅N₂": {"valence": -1.81, "conduction": 3.23}}, "G₀W₀ from HSE06, in the bulk crystal, on HSE06's scale, with no like correction to the defect's levels": {"known_error": "G₀W₀'s edges aren't shown to be better than the hybrids'. It has no vertex terms or vibrations, its gap of Si is 1.41 eV, or 26% over the 1.12 measured at room temperature, and a start from r²SCAN made seven crystals' gaps 6 to 15% narrower.", "Si": {"valence": -0.55, "conduction": 0.86}}}, "lowest held charges as the Fermi level rises through the gap of Si": {"HSE06": ["0"], "HISS": ["0"], "TASK": ["0"], "r²SCAN": ["0"]}, "charge_states": [{"charge": "0", "formation_energy_eV": {"HSE06": 4.08, "HISS": 4.41, "r²SCAN": 4.25}, "in_HSE06": {"net_spin_moment_mu_B": 0, "atoms": [{"atom": "Si3", "bonds_angstrom": {"O120": 1.634, "O232": 1.638, "Si2": 2.368, "Si14": 2.383}, "bond_angles_degrees": [83.2, 101.1, 101.3, 109.1, 120.9, 141.5], "iao_charge": 1.0, "iao_charge_in_the_clean_stack": 1.41}, {"atom": "Si14", "bonds_angstrom": {"Si6": 2.31, "Si23": 2.37, "Si3": 2.383, "Si26": 2.4}, "bond_angles_degrees": [91.4, 102.1, 105.5, 114.7, 117.9, 119.0], "iao_charge": -0.06, "iao_charge_in_the_clean_stack": 0.51}], "distances_across_the_defect_angstrom": {"Si3–Si14": 2.38}, "new_bonds_angstrom": {"Si3–Si14": 2.38}, "largest_move_of_a_host_atom_angstrom": {"within 5 Å": 0.24, "beyond": 0.11}, "included_correction_for_periodic_images_eV": 0.0, "near_atoms_angstrom": {"Si3": [-0.45, 1.36, 0.21], "Si14": [0.32, -0.58, 1.36], "O232": [-0.21, 2.21, -1.17], "O120": [0.56, 2.14, 1.24], "Si6": [0.04, -2.56, 0.22], "O221": [1.69, 0.44, -1.95], "N142": [-1.43, -2.4, -0.75], "Si2": [-2.8, 1.53, 0.46], "Si23": [-1.49, -0.46, 2.89], "N130": [0.49, -1.85, -2.68], "Si153": [1.14, -0.38, -3.26], "Si156": [1.45, -2.77, -1.53], "Si181": [-1.21, -2.22, -2.48], "Si162": [3.03, 1.25, -1.48], "Si26": [2.22, -0.39, 2.82], "Si11": [-3.37, -0.5, 1.45], "O193": [2.85, -2.16, -1.01]}}, "change of HSE06's formation energy in a cell of twice the area, eV": 0.01}], "charges_tried_and_not_held": {"r²SCAN": {"+2": "a hole lay in the stack's own filled states, wholly or in part", "+1": "a hole lay in the stack's own filled states, wholly or in part"}}, "agreement_of_the_functionals": {"formation_energies_of_one_sign": "1 of 1"}, "run_times": ["r²SCAN relaxation in our DFT code, 13 runs (235 to 236 atoms): 60 to 329 s each on 16 vCPUs (AMD EPYC, Intel Xeon).", "search of the defect's forms with the learned potential PET-MAD, 2 runs (235 atoms): 262 to 411 s each on 16 vCPUs (AMD EPYC, Intel Xeon).", "r²SCAN single point with a search for lower states in our DFT code, 2 runs (235 to 236 atoms): 93 to 141 s each on 16 vCPUs (AMD EPYC, Intel Xeon).", "r²SCAN rough single points on the proposed forms in our DFT code, 4 runs (235 atoms): 79 to 152 s each on 16 vCPUs (Intel Xeon).", "relaxations with a learned potential, and not DFT, 2 runs (235 atoms): 5 to 13 s each on one shared H100.", "HSE06 relaxation in our DFT code (236 atoms): 245 s on 16 vCPUs (AMD EPYC).", "HSE06 single point with a search for lower states in our DFT code, 2 runs (235 to 236 atoms): 27 to 29 s each on one H200.", "HSE06 relaxation in our DFT code, 3 runs (235 to 472 atoms): 21 to 36 s each on one H200.", "HISS single point with a search for lower states in our DFT code, 2 runs (235 to 236 atoms): 48 to 49 s each on one H200.", "TASK single point with a search for lower states in our DFT code, 2 runs (235 to 236 atoms): 90 to 177 s each on 16 vCPUs (AMD EPYC, Intel Xeon)."]}